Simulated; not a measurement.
{"material": "amorphous Be₀.₈Ti₀.₂O₁.₂ on monolayer MoS₂", "family": "amorphous insulators on monolayer channels", "design": {"channel": "MoS2", "host": "Be", "guest": "Ti", "share": 0.2, "nitrogen": 0}, "what": "one periodic stack of amorphous Be₀.₈Ti₀.₂O₁.₂ and monolayer MoS₂, with two interfaces", "formula": "Be56Mo12Ti14H8O88S24", "method": "A stack is periodic, with one perfect trigonal prismatic sheet of 12 formula units between the two faces of a film of the insulator. The film was melted and quenched alone by the learned potential PET-MAD, with every mass set to 25 u, and four hydrogens on each face, which extra anions balance (two H₂O in an oxide). Restraints kept it within 21 Å, the anions apart, and each hydrogen on an anion near its face. That potential, with D3's dispersion, laid the sheet on the film and set the stack's height. Then r²SCAN+rVV10 relaxed its atoms for up to about eight steps at Γ, and r²SCAN at one other k-point lined up the sheet and the film's middle by the potentials at their atoms. The insulator's edges are medians over 6 cells of the glass alone, which PET-MAD quenched and r²SCAN relaxed. They are from PBE0 with 1/ε∞ of exact exchange, in one snapshot of PET-MAD's zero-point and 300 K vibrations. The sheet is cut from the 2H crystal, as r²SCAN+rVV10 relaxes that. Its edges are the free sheet's in HSE06, each moved as spin–orbit coupling moves r²SCAN's. The code is our DFT code, but for the crystal, the spin–orbit shifts and the glass's ε∞, which are VASP's.", "check_against_measurements": {"summary": "This method failed its check, against 20 barriers for holes by photoemission on MoS₂ and WS₂ of one or more layers. A change of insulator was 1.31 eV off (root mean square), where 0.5 was allowed and predicting no change gives 1.28. The values were 1.0 eV off, and the worst, one each of TiO₂ and ZnO, 2.5 eV. Three changes of channel on silica were 0.95 eV off, against 0.57. Six conduction edges by internal photoemission were from 0.4 eV too low to 1.4 eV too high. These figures are from before hydrogen was tethered to the anions in the melt. The channel's gap, which the barrier for electrons subtracts, is unchecked, as are the density, the permittivity and the bonds.", "properties": {}}, "caveats": ["The barriers rest on the dipoles of the film's faces, which the potential and the assumed amount of hydrogen set, and the standard errors leave that out. The potential feels no long-range field, and nothing keeps a film unpolarised. So a stack's barriers are for the film's middle, between faces whose own can differ by 2 eV. An insulator that is grown on a sheet may meet it quite differently, and its screening of the sheet's gap isn't included.", "A stack has a gap if r²SCAN gives it over 0.3 eV at its one k-point. The others are averaged in, and the mean is unsound if they are the majority.", "By our own rule, a cell is partly crystallised if its cations' strongest Bragg peak is over half a perfect crystal's. Glassy ones have 0.15 to 0.4 of it, and some lie between.", "The hybrid's gaps of these glasses can miss those of real films by about 2 eV either way. Silica's is 9.9 eV against a measured 8.9 (Afanas'ev and Stesmans, 2000).", "The quick quench leaves defects in some films, such as molecules of water, or silicon with under four anions."], "this_stack": {"electron_barrier_ev": 2.139, "hole_barrier_ev": 1.896, "r2scan_gap_at_one_k_point_ev": 2.118}, "mean_of_all_stacks": {"electron_barrier_ev": 1.985, "hole_barrier_ev": 2.051, "percent_with_a_gap": 100.0}, "partly_crystallised": false, "strongest_bragg_peak_of_the_cations": 0.132, "closest_pair_across_without_hydrogen": {"atoms": "S–O", "angstrom": 3.01}, "hydrogens_on_no_anion": 0, "oxygens_with_two_or_more_hydrogens": 1, "quench_ps": 15.6, "structure_from_learned_potential": {"lattice_angstrom": [[11.0, 0.0, 0.0], [-5.5, 9.526, 0.0], [0.0, 0.0, 24.917]], "sites_fractional": [["Mo", 0.1729, 0.6647, 0.063], ["S", 0.8415, 0.3321, 0.0013], ["S", 0.8402, 0.3328, 0.1258], ["Mo", 0.3391, 0.9974, 0.0637], ["S", 0.007, 0.6653, 0.0006], ["S", 0.0068, 0.6648, 0.1256], ["Mo", 0.1734, 0.1642, 0.0642], ["S", 0.8408, 0.8326, 0.001], ["S", 0.8393, 0.8307, 0.1258], ["Mo", 0.34, 0.4988, 0.063], ["S", 0.0075, 0.1652, 0.0027], ["S", 0.0064, 0.1655, 0.1264], ["Mo", 0.5058, 0.8313, 0.0634], ["S", 0.1728, 0.4978, 0.0009], ["S", 0.1738, 0.4994, 0.1257], ["Mo", 0.5072, 0.3321, 0.0633], ["S", 0.1727, 0.9977, 0.0018], ["S", 0.1719, 0.9967, 0.1263], ["Mo", 0.6735, 0.6652, 0.0629], ["S", 0.3398, 0.3303, 0.0013], ["S", 0.3408, 0.3335, 0.1257], ["Mo", 0.8392, 0.9978, 0.064], ["S", 0.5073, 0.6662, 0.0008], ["S", 0.507, 0.6654, 0.1254], ["Mo", 0.6735, 0.1653, 0.0634], ["S", 0.3396, 0.8316, 0.0008], ["S", 0.3393, 0.8306, 0.1257], ["Mo", 0.8408, 0.499, 0.0631], ["S", 0.5059, 0.1647, 0.0013], ["S", 0.507, 0.1655, 0.1258], ["Mo", 0.0064, 0.8307, 0.0634], ["S", 0.6737, 0.4985, 0.0006], ["S", 0.6741, 0.4995, 0.1253], ["Mo", 0.0071, 0.3324, 0.0638], ["S", 0.6721, 0.9978, 0.0015], ["S", 0.672, 0.9981, 0.126], ["O", 0.0212, 0.95, 0.3574], ["Ti", 0.4362, 0.6624, 0.6408], ["O", 0.6931, 0.9449, 0.5358], ["O", 0.7041, 0.8275, 0.373], ["Be", 0.2797, 0.7356, 0.5299], ["Be", 0.8331, 0.985, 0.6984], ["Be", 0.7639, 0.131, 0.8632], ["Be", 0.3753, 0.1236, 0.2826], ["O", 0.7379, 0.9758, 0.6474], ["Ti", 0.7094, 0.4336, 0.787], ["O", 0.3588, 0.2935, 0.8084], ["O", 0.8583, 0.6169, 0.7338], ["O", 0.8479, 0.8261, 0.515], ["O", 0.9643, 0.6811, 0.5079], ["O", 0.1476, 0.7739, 0.8611], ["O", 0.4113, 0.0041, 0.8533], ["Be", 0.0911, 0.3004, 0.3461], ["O", 0.0858, 0.877, 0.4498], ["O", 0.7922, 0.8468, 0.7378], ["O", 0.7886, 0.4032, 0.4244], ["Be", 0.5623, 0.1343, 0.8449], ["Be", 0.5688, 0.7948, 0.5468], ["Be", 0.2552, 0.9374, 0.8672], ["Be", 0.4526, 0.6563, 0.8407], ["O", 0.0624, 0.6128, 0.4171], ["O", 0.8576, 0.0703, 0.8945], ["Be", 0.91, 0.1745, 0.4305], ["O", 0.4392, 0.4754, 0.5023], ["O", 0.1671, 0.4505, 0.369], ["O", 0.7859, 0.0688, 0.7459], ["O", 0.8895, 0.4959, 0.8249], ["Be", 0.6907, 0.0902, 0.5167], ["O", 0.1549, 0.6565, 0.5651], ["Be", 0.3786, 0.5759, 0.4946], ["Be", 0.1972, 0.9207, 0.7271], ["O", 0.149, 0.2755, 0.8902], ["Be", 0.8395, 0.3116, 0.4489], ["O", 0.1943, 0.2673, 0.3131], ["O", 0.2912, 0.531, 0.6036], ["O", 0.757, 0.1473, 0.4502], ["Ti", 0.3618, 0.2752, 0.7276], ["O", 0.6941, 0.5515, 0.5454], ["O", 0.3275, 0.1802, 0.2392], ["O", 0.1167, 0.9592, 0.5436], ["O", 0.8979, 0.2534, 0.83], ["Be", 0.9783, 0.4195, 0.8356], ["Be", 0.9948, 0.8487, 0.5056], ["Be", 0.2159, 0.9614, 0.4929], ["O", 0.8519, 0.6471, 0.3724], ["O", 0.9447, 0.1679, 0.3653], ["O", 0.9926, 0.3365, 0.4492], ["Be", 0.2898, 0.1281, 0.6297], ["O", 0.0481, 0.8661, 0.7526], ["Be", 0.5495, 0.7875, 0.3922], ["O", 0.5769, 0.4046, 0.7271], ["Ti", 0.3357, 0.2885, 0.474], ["O", 0.4508, 0.8366, 0.6328], ["O", 0.1386, 0.6573, 0.7762], ["Ti", 0.6713, 0.8855, 0.783], ["O", 0.0477, 0.6281, 0.312], ["Be", 0.1024, 0.2111, 0.6602], ["Be", 0.1188, 0.3552, 0.4934], ["O", 0.2439, 0.0848, 0.7338], ["O", 0.627, 0.7491, 0.8388], ["Be", 0.6652, 0.6132, 0.5934], ["Be", 0.1099, 0.4829, 0.4219], ["O", 0.9074, 0.0341, 0.4513], ["Ti", 0.6465, 0.6067, 0.388], ["O", 0.5432, 0.1581, 0.4067], ["O", 0.5021, 0.8985, 0.4123], ["O", 0.0435, 0.3679, 0.7401], ["O", 0.5833, 0.4298, 0.373], ["O", 0.5238, 0.8098, 0.7441], ["Be", 0.6213, 0.3398, 0.4145], ["O", 0.3855, 0.5124, 0.8828], ["Be", 0.3086, 0.4861, 0.4009], ["Be", 0.5895, 0.481, 0.4993], ["O", 0.4191, 0.2398, 0.662], ["O", 0.2386, 0.3273, 0.7041], ["Be", 0.1281, 0.6982, 0.3615], ["Be", 0.4301, 0.8809, 0.4733], ["Be", 0.4868, 0.16, 0.4746], ["O", 0.2651, 0.832, 0.4877], ["O", 0.2635, 0.8405, 0.7043], ["O", 0.792, 0.2116, 0.5559], ["O", 0.3342, 0.1392, 0.3427], ["Be", 0.2109, 0.4337, 0.8794], ["O", 0.3787, 0.7447, 0.8468], ["Ti", 0.6053, 0.2559, 0.6681], ["O", 0.1967, 0.0343, 0.8803], ["Be", 0.8778, 0.7742, 0.7552], ["O", 0.9023, 0.4839, 0.591], ["Be", 0.1975, 0.6765, 0.7162], ["Be", 0.4518, 0.4555, 0.8227], ["Ti", 0.4012, 0.0183, 0.3608], ["Be", 0.131, 0.8905, 0.5982], ["O", 0.6927, 0.6073, 0.4544], ["O", 0.3062, 0.3304, 0.4061], ["O", 0.7178, 0.5783, 0.646], ["Be", 0.0923, 0.7334, 0.4642], ["O", 0.5367, 0.0648, 0.6747], ["O", 0.5159, 0.5998, 0.6921], ["Be", 0.4382, 0.6395, 0.74], ["O", 0.8612, 0.7343, 0.8208], ["Be", 0.075, 0.0299, 0.7445], ["Be", 0.9415, 0.2337, 0.5755], ["O", 0.6194, 0.2573, 0.8022], ["O", 0.4484, 0.0323, 0.2941], ["O", 0.6172, 0.5045, 0.8297], ["O", 0.5796, 0.6962, 0.5891], ["Be", 0.5916, 0.9632, 0.6584], ["Ti", 0.1086, 0.4901, 0.6034], ["Be", 0.1084, 0.9047, 0.3896], ["Be", 0.2904, 0.2481, 0.3538], ["Be", 0.7766, 0.3349, 0.578], ["O", 0.0043, 0.7425, 0.6172], ["Be", 0.9963, 0.6369, 0.5645], ["O", 0.5315, 0.0431, 0.495], ["Ti", 0.9551, 0.1925, 0.7702], ["Be", 0.7882, 0.9968, 0.5899], ["Be", 0.2047, 0.4431, 0.7234], ["O", 0.9373, 0.0805, 0.5629], ["Be", 0.7071, 0.6679, 0.8354], ["O", 0.2396, 0.5036, 0.4632], ["O", 0.7989, 0.3661, 0.6915], ["Be", 0.3675, 0.9294, 0.658], ["O", 0.5464, 0.3275, 0.475], ["Be", 0.9566, 0.3832, 0.6889], ["O", 0.6312, 0.0003, 0.8339], ["O", 0.4688, 0.622, 0.3947], ["Be", 0.1005, 0.1127, 0.5589], ["Ti", 0.1977, 0.1748, 0.8482], ["O", 0.2187, 0.8611, 0.3688], ["O", 0.0014, 0.0858, 0.7012], ["O", 0.0573, 0.5552, 0.6738], ["O", 0.0596, 0.3713, 0.547], ["Be", 0.2151, 0.668, 0.8374], ["O", 0.1736, 0.1628, 0.6151], ["Ti", 0.0117, 0.6955, 0.8089], ["Be", 0.7983, 0.6668, 0.507], ["O", 0.4084, 0.5486, 0.7902], ["Ti", 0.8948, 0.5864, 0.6611], ["O", 0.0514, 0.1036, 0.7985], ["Ti", 0.8889, 0.9793, 0.3808], ["O", 0.6746, 0.1882, 0.8943], ["Be", 0.8484, 0.9647, 0.5094], ["O", 0.2773, 0.9824, 0.6227], ["Be", 0.8939, 0.5496, 0.4057], ["O", 0.6308, 0.2866, 0.6007], ["O", 0.1688, 0.2341, 0.5066], ["Be", 0.6014, 0.0636, 0.4327], ["O", 0.0026, 0.2992, 0.6405], ["O", 0.1314, 0.5037, 0.8579], ["O", 0.2938, 0.6012, 0.7077], ["O", 0.4262, 0.7397, 0.513], ["Be", 0.6146, 0.5403, 0.6923], ["Be", 0.4675, 0.9031, 0.8454], ["O", 0.3269, 0.1101, 0.476], ["H", 0.3531, 0.1756, 0.203], ["H", 0.1928, 0.2274, 0.2784], ["H", 0.8927, 0.6562, 0.3369], ["H", 0.0834, 0.6733, 0.2782], ["H", 0.4225, 0.516, 0.9181], ["H", 0.7179, 0.2856, 0.9036], ["H", 0.8282, 0.9889, 0.9168], ["H", 0.9579, 0.1384, 0.8998]]}, "structure_after_r2scan": {"lattice_angstrom": [[11.0, 0.0, 0.0], [-5.5, 9.526, 0.0], [0.0, 0.0, 24.917]], "sites_fractional": [["Mo", 0.1771, 0.6572, 0.0661], ["S", 0.8446, 0.3236, 0.0039], ["S", 0.8441, 0.3241, 0.1292], ["Mo", 0.3434, 0.9901, 0.0668], ["S", 0.0103, 0.6573, 0.0034], ["S", 0.0106, 0.6568, 0.129], ["Mo", 0.1777, 0.1568, 0.0672], ["S", 0.844, 0.8248, 0.0037], ["S", 0.8434, 0.8231, 0.1292], ["Mo", 0.3439, 0.4906, 0.0661], ["S", 0.0117, 0.1566, 0.0054], ["S", 0.0108, 0.1573, 0.1299], ["Mo", 0.5099, 0.8239, 0.0666], ["S", 0.1769, 0.49, 0.0034], ["S", 0.1779, 0.4912, 0.1289], ["Mo", 0.5107, 0.324, 0.0665], ["S", 0.1771, 0.9903, 0.0044], ["S", 0.1761, 0.9887, 0.1295], ["Mo", 0.6774, 0.6571, 0.0663], ["S", 0.3438, 0.3226, 0.0038], ["S", 0.3447, 0.3258, 0.1289], ["Mo", 0.8433, 0.9904, 0.0671], ["S", 0.5112, 0.658, 0.0038], ["S", 0.5104, 0.6569, 0.1289], ["Mo", 0.6771, 0.1572, 0.0665], ["S", 0.3437, 0.8244, 0.0035], ["S", 0.343, 0.8231, 0.1292], ["Mo", 0.8441, 0.4905, 0.0663], ["S", 0.5097, 0.1567, 0.004], ["S", 0.5107, 0.1572, 0.1292], ["Mo", 0.0103, 0.8234, 0.0664], ["S", 0.6772, 0.4902, 0.0035], ["S", 0.6776, 0.4907, 0.129], ["Mo", 0.011, 0.3239, 0.0668], ["S", 0.6761, 0.9902, 0.0043], ["S", 0.6763, 0.9904, 0.1295], ["O", 0.0199, 0.9517, 0.3562], ["Ti", 0.4353, 0.664, 0.6402], ["O", 0.6919, 0.9466, 0.5352], ["O", 0.7026, 0.8296, 0.3729], ["Be", 0.2778, 0.7359, 0.5284], ["Be", 0.8331, 0.9865, 0.6982], ["Be", 0.7639, 0.1327, 0.8636], ["Be", 0.3718, 0.1209, 0.2832], ["O", 0.7376, 0.9773, 0.6471], ["Ti", 0.7098, 0.4353, 0.786], ["O", 0.3574, 0.2962, 0.8083], ["O", 0.8581, 0.6193, 0.7331], ["O", 0.8465, 0.8271, 0.5144], ["O", 0.963, 0.682, 0.507], ["O", 0.1482, 0.7774, 0.8606], ["O", 0.4132, 0.008, 0.8533], ["Be", 0.0901, 0.3023, 0.3453], ["O", 0.0832, 0.8781, 0.4488], ["O", 0.7924, 0.8482, 0.7374], ["O", 0.7874, 0.4047, 0.4231], ["Be", 0.5622, 0.14, 0.845], ["Be", 0.567, 0.7965, 0.5464], ["Be", 0.2565, 0.9409, 0.867], ["Be", 0.4523, 0.6585, 0.8399], ["O", 0.0604, 0.614, 0.4155], ["O", 0.8572, 0.0788, 0.9002], ["Be", 0.9088, 0.1753, 0.4294], ["O", 0.4386, 0.4777, 0.5011], ["O", 0.166, 0.4527, 0.368], ["O", 0.7855, 0.0704, 0.7456], ["O", 0.8891, 0.4971, 0.824], ["Be", 0.6887, 0.0912, 0.5162], ["O", 0.1538, 0.6578, 0.5641], ["Be", 0.3781, 0.5782, 0.4934], ["Be", 0.1973, 0.9231, 0.7272], ["O", 0.1478, 0.2776, 0.8904], ["Be", 0.8382, 0.313, 0.4477], ["O", 0.1937, 0.2691, 0.3124], ["O", 0.2897, 0.533, 0.6032], ["O", 0.7557, 0.1486, 0.4491], ["Ti", 0.3611, 0.278, 0.7276], ["O", 0.6931, 0.5524, 0.5447], ["O", 0.3221, 0.174, 0.2391], ["O", 0.1163, 0.9607, 0.5427], ["O", 0.898, 0.2548, 0.8302], ["Be", 0.9783, 0.4214, 0.8349], ["Be", 0.9933, 0.8493, 0.505], ["Be", 0.2145, 0.9635, 0.4914], ["O", 0.8493, 0.6474, 0.3713], ["O", 0.9439, 0.17, 0.3647], ["O", 0.9915, 0.3375, 0.4486], ["Be", 0.2895, 0.1304, 0.629], ["O", 0.0484, 0.868, 0.753], ["Be", 0.5479, 0.7897, 0.3915], ["O", 0.5765, 0.4076, 0.7266], ["Ti", 0.3355, 0.2909, 0.473], ["O", 0.4506, 0.8388, 0.6315], ["O", 0.1385, 0.6598, 0.7756], ["Ti", 0.6704, 0.8862, 0.7821], ["O", 0.0484, 0.6308, 0.31], ["Be", 0.1014, 0.2119, 0.6599], ["Be", 0.1178, 0.3571, 0.4926], ["O", 0.2433, 0.0871, 0.7341], ["O", 0.6274, 0.7503, 0.8383], ["Be", 0.6643, 0.615, 0.5925], ["Be", 0.1078, 0.4841, 0.4207], ["O", 0.9065, 0.0356, 0.4505], ["Ti", 0.6437, 0.607, 0.387], ["O", 0.5425, 0.1607, 0.4059], ["O", 0.4997, 0.9008, 0.4111], ["O", 0.0419, 0.3705, 0.7401], ["O", 0.5798, 0.4301, 0.3718], ["O", 0.5242, 0.8112, 0.7423], ["Be", 0.6203, 0.3421, 0.4135], ["O", 0.3846, 0.5166, 0.883], ["Be", 0.3073, 0.4881, 0.3999], ["Be", 0.5883, 0.4825, 0.4984], ["O", 0.4177, 0.2416, 0.6621], ["O", 0.2369, 0.3292, 0.704], ["Be", 0.1271, 0.6997, 0.3599], ["Be", 0.4283, 0.8828, 0.4723], ["Be", 0.4846, 0.1613, 0.473], ["O", 0.2634, 0.8329, 0.4865], ["O", 0.2634, 0.8433, 0.7035], ["O", 0.7899, 0.213, 0.5554], ["O", 0.3321, 0.1392, 0.3429], ["Be", 0.2107, 0.4365, 0.8797], ["O", 0.3795, 0.7485, 0.8455], ["Ti", 0.6045, 0.2584, 0.6678], ["O", 0.198, 0.0377, 0.8808], ["Be", 0.8773, 0.7752, 0.755], ["O", 0.9015, 0.4852, 0.5902], ["Be", 0.1978, 0.6794, 0.7157], ["Be", 0.4524, 0.4575, 0.8221], ["Ti", 0.4002, 0.0185, 0.3606], ["Be", 0.1307, 0.8923, 0.5973], ["O", 0.6914, 0.608, 0.4534], ["O", 0.3054, 0.3335, 0.4051], ["O", 0.7171, 0.5804, 0.6452], ["Be", 0.0905, 0.7344, 0.4629], ["O", 0.5367, 0.0669, 0.6741], ["O", 0.5138, 0.5994, 0.6914], ["Be", 0.4374, 0.64, 0.7391], ["O", 0.8601, 0.7348, 0.8201], ["Be", 0.0744, 0.0318, 0.745], ["Be", 0.94, 0.2351, 0.575], ["O", 0.6187, 0.2582, 0.8008], ["O", 0.4463, 0.0314, 0.2938], ["O", 0.6167, 0.5054, 0.8293], ["O", 0.5788, 0.6975, 0.5885], ["Be", 0.5911, 0.9651, 0.6576], ["Ti", 0.1063, 0.4913, 0.6026], ["Be", 0.107, 0.9065, 0.3887], ["Be", 0.2911, 0.2512, 0.3528], ["Be", 0.7751, 0.3368, 0.5773], ["O", 0.0038, 0.7443, 0.6163], ["Be", 0.9952, 0.6379, 0.5636], ["O", 0.5296, 0.0449, 0.4942], ["Ti", 0.9544, 0.1945, 0.77], ["Be", 0.7876, 0.9979, 0.5894], ["Be", 0.2026, 0.445, 0.7227], ["O", 0.9365, 0.0825, 0.5622], ["Be", 0.7062, 0.6682, 0.8347], ["O", 0.2379, 0.5055, 0.4626], ["O", 0.7982, 0.3689, 0.6912], ["Be", 0.3671, 0.9322, 0.657], ["O", 0.5446, 0.3289, 0.4741], ["Be", 0.9551, 0.3849, 0.6884], ["O", 0.6338, 0.0006, 0.8342], ["O", 0.4667, 0.6242, 0.3942], ["Be", 0.1002, 0.1158, 0.5581], ["Ti", 0.1976, 0.1775, 0.8484], ["O", 0.217, 0.8621, 0.3682], ["O", 0.0014, 0.0872, 0.7012], ["O", 0.0563, 0.5562, 0.6729], ["O", 0.059, 0.3712, 0.5466], ["Be", 0.2156, 0.6703, 0.8362], ["O", 0.1732, 0.1651, 0.6146], ["Ti", 0.0121, 0.6984, 0.8087], ["Be", 0.7967, 0.6677, 0.506], ["O", 0.4087, 0.5506, 0.7898], ["Ti", 0.894, 0.5886, 0.6606], ["O", 0.0492, 0.1045, 0.7991], ["Ti", 0.8875, 0.9811, 0.3797], ["O", 0.6752, 0.1929, 0.8939], ["Be", 0.8475, 0.966, 0.5086], ["O", 0.2781, 0.9852, 0.6214], ["Be", 0.8922, 0.5509, 0.404], ["O", 0.6299, 0.2901, 0.6004], ["O", 0.1686, 0.236, 0.5057], ["Be", 0.6001, 0.066, 0.4319], ["O", 0.0004, 0.3008, 0.6403], ["O", 0.1313, 0.5061, 0.8573], ["O", 0.2927, 0.603, 0.7074], ["O", 0.4255, 0.7415, 0.512], ["Be", 0.6133, 0.5414, 0.6913], ["Be", 0.4696, 0.9068, 0.8453], ["O", 0.3249, 0.111, 0.4736], ["H", 0.3474, 0.1667, 0.2031], ["H", 0.1854, 0.2212, 0.2788], ["H", 0.8909, 0.6602, 0.3358], ["H", 0.0829, 0.6775, 0.2763], ["H", 0.4235, 0.5261, 0.9185], ["H", 0.7232, 0.292, 0.9009], ["H", 0.8346, 0.9837, 0.9077], ["H", 0.9599, 0.1428, 0.8996]]}, "definitions": "The barrier for holes is the channel's valence edge less the insulator's, and that for electrons is the insulator's conduction edge less the channel's. By our own rule, the glass's valence edge passes over one filled level for every 20 anions, which in oxides usually puts it 0.2 to 0.7 eV under the highest, and with nitrogen can put it further. Its conduction edge passes over up to as many empty levels that are spread over fewer than ten atoms.", "run_times": ["r²SCAN and HSE06 on the channel in our DFT code, 2 runs (3 to 12 atoms): 8 to 30 s each on 16 vCPUs (AMD EPYC, Intel Xeon).", "melt, quench and vibrations of the glass with PET-MAD, 6 runs (132 atoms): 2,782 to 10,249 s each on 4 vCPUs (AMD EPYC).", "r²SCAN relaxation of the glass in our DFT code, 6 runs (132 atoms): 163 to 365 s each on 16 vCPUs (AMD EPYC, Intel Xeon).", "levels of the glass in our DFT code, once with HSE06 and twice with dielectric-dependent PBE0, 6 runs (132 atoms): 193 to 381 s each on 16 vCPUs (AMD EPYC).", "melt and quench of the film with PET-MAD, 16 runs (166 atoms): 1,348 to 3,224 s each on 4 vCPUs (AMD EPYC, Intel Xeon).", "relaxation of the sheet on the film with PET-MAD and D3, 16 runs (202 atoms): 436 to 1,002 s each on 4 vCPUs (AMD EPYC, Intel Xeon).", "r²SCAN+rVV10 relaxation of the stack in our DFT code, 16 runs (202 atoms): 57 to 118 s each on 16 vCPUs (AMD EPYC, Intel Xeon)."]}